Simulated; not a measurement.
{"material": "amorphous Si₅₈Ca₄₂ oxide", "nominal_atomic_percent": {"Ca": 16.28, "O": 61.24, "Si": 22.48}, "how_its_cells_were_made": "The learned potential PET-MAD-S 1.6 cooled 6 melts of about 98 atoms (starting temperature 3600 to 4100 K) at 78 to 91 K/ps, with its pressure corrected to DFT's, to 45% of their starting temperature, and then to 300 K in a few ps. VASP, in r²SCAN+rVV10 without spin, then relaxed each glass's atoms and volume at 0 K. Springs kept the hot anions from pairing. So fast a quench leaves more disorder than a real glass has, and the composition may really crystallise or unmix.", "cell": "Number 2 of 6. One cell's values scatter about the glass's.", "atoms_in_the_cell": {"Ca": 16, "O": 60, "Si": 22}, "structure": {"method": "A learned potential's quench, last relaxed in r²SCAN+rVV10 by our DFT code.", "cubic_cell_side_angstrom": 11.119, "positions_angstrom": {"Ca": [[0.55, 1.66, 3.75], [10.59, 1.09, 7.51], [3.31, 5.24, 2.56], [9.8, 1.53, 0.6], [3.86, 1.6, 4.29], [8.37, 4.37, 7.87], [8.27, 2.49, 5.23], [4.63, 0.82, 0.55], [2.01, 8.17, 0.07], [6.1, 5.19, 4.94], [2.63, 9.32, 2.84], [9.35, 10.09, 4.69], [0.01, 4.49, 6.2], [0.67, 6.88, 3.67], [5.25, 9.34, 9.39], [8.19, 8.84, 0.16]], "O": [[8.44, 3.43, 10.23], [4.18, 2.75, 7.97], [0.52, 2.45, 1.53], [4.15, 3.98, 4.79], [3.73, 9.53, 0.78], [4.46, 9.06, 7.05], [5.38, 7.38, 0.66], [9.83, 8.52, 2.36], [1.11, 3.63, 9.41], [1.8, 5.11, 4.34], [6.37, 10.56, 7.56], [10.4, 0.02, 2.88], [0.85, 8.92, 4.44], [6.93, 5.18, 0.58], [10.21, 5.56, 8.26], [6.3, 3.7, 9.04], [1.9, 9.58, 6.78], [7.74, 4.25, 3.77], [0.92, 9.62, 1.36], [0.08, 0.04, 5.67], [7.61, 10.54, 3.39], [2.17, 4.41, 0.53], [2.06, 1.35, 8.34], [0.69, 6.2, 10.29], [2.4, 1.9, 10.9], [2.4, 10.98, 4.42], [4.09, 0.56, 6.7], [8.44, 0.5, 6.31], [5.16, 0.53, 2.76], [2.96, 5.5, 9.28], [6.47, 3.36, 6.48], [9.65, 5.95, 2.87], [4.39, 0.4, 9.33], [2.35, 4.59, 6.83], [7.59, 7.29, 1.91], [2.99, 8.67, 9.14], [9.69, 2.99, 6.83], [5.48, 5.81, 2.8], [10.37, 6.43, 5.5], [7.66, 1.47, 8.71], [8.99, 8.32, 6.84], [3.12, 2.65, 2.25], [4.83, 5.22, 7.44], [2.33, 7.17, 2.14], [7.4, 8.28, 9.15], [5.54, 10.41, 5.0], [5.38, 9.05, 2.79], [8.89, 10.3, 8.49], [9.11, 3.88, 1.5], [2.88, 7.06, 7.06], [6.21, 9.84, 0.32], [9.25, 5.89, 10.76], [9.62, 10.41, 0.51], [7.81, 5.96, 6.34], [11.01, 1.37, 9.79], [1.91, 2.63, 5.25], [8.39, 7.74, 4.43], [6.5, 1.88, 0.03], [9.98, 7.99, 9.38], [10.18, 3.44, 3.96]], "Si": [[5.12, 10.43, 6.51], [10.31, 6.38, 9.59], [8.84, 7.37, 2.93], [3.25, 5.62, 7.67], [7.81, 0.18, 7.73], [8.76, 8.65, 8.42], [8.42, 4.63, 0.24], [5.43, 3.69, 7.65], [7.09, 2.5, 9.85], [8.93, 6.98, 5.86], [6.28, 6.33, 1.55], [2.01, 2.82, 1.12], [9.18, 4.35, 3.11], [2.93, 8.61, 7.56], [1.32, 10.17, 5.34], [1.33, 2.01, 9.65], [2.62, 4.06, 5.25], [10.55, 9.99, 1.77], [5.17, 8.96, 1.17], [1.72, 4.92, 10.16], [3.69, 1.21, 8.17], [6.04, 10.48, 3.41]]}}, "density": {"method": "The volume that VASP's r²SCAN+rVV10 gave after the learned potential's quench.", "known_error": "It was 4% from the measured density (root mean square) in 45 oxide glasses and dense films.", "g_per_cm3": 2.68}, "thermal_conductivity": {"method": "Calculated by the harmonic theory of Allen and Feldman, in r²SCAN+rVV10 without spin, by our plane-wave PAW DFT code. That relaxed the cell's atoms again at its volume, to 0.003 eV/Å, and found its force constants by perturbation theory, at 500 eV and Γ. They were interpolated to 4×4×4 wavevectors, with the long-ranged forces of the Born charges. A mode's diffusivity sums its couplings to the others by the heat flux, and we gave that sum's delta function a Gaussian's standard deviation of 1.3 meV, which is four spacings of the lower half of the modes. The modes have Bose–Einstein statistics, and the structure is frozen at every temperature. Anharmonicity, the long free paths of sound waves, any electrons' heat and a film's interfaces are left out.", "known_error": "It usually reads low, and it failed its check on films. For about 55 bulk oxide glasses at room temperature, it gave a median 0.8 of the measured value, and 0.65 to 1.1 for eight in ten. About a quarter of those were measured as diffusivities, which we multiplied by our own heat capacities. For 19 oxide and nitride films the median was 0.8 too, but that range was 0.5 to 1.6, and it predicted the changes between one laboratory's films no better than assuming none. In–Zn and In–Ga–Zn oxides read 0.45 to 0.75, and no oxide of Hf or Zr could be checked. Other temperatures are nearly unchecked, and the cold values can be much lower still, as Si₃N₄'s was at 100 K.", "at_300_k_w_per_m_k": 0.825, "along_x_y_and_z_at_300_k_w_per_m_k": [0.761, 0.857, 0.856], "by_temperature_w_per_m_k": {"100 K": 0.444, "150 K": 0.602, "200 K": 0.704, "250 K": 0.774, "300 K": 0.825, "400 K": 0.893, "500 K": 0.935, "600 K": 0.962}}, "dielectric_response": {"method": "Perturbation theory in r²SCAN+rVV10 by our DFT code, on a shifted 2×2×2 mesh, with the ions' part from the harmonic modes at Γ. One soft mode can dominate that part in a cell.", "known_error": "These weren't themselves checked against measurements. In 356 oxide cells both constants were a median 2% above those of a method in VASP, whose static constant erred by about 25% against measured oxides. That one was 1.6 to 1.8 times too high for five of nine films with much La or Zr, and only 0.4 to 0.6 of the four highest measured constants, those of Nb₂O₅, SrTa₂O₆, LaLuO₃ and a bismuth borate.", "electronic_dielectric_constant": 2.57, "static_dielectric_constant": 7.51, "mean_born_charges_e": {"Ca": 2.31, "O": -1.75, "Si": 3.1}}, "run_times": ["r²SCAN+rVV10 relaxation, perturbation theory with a field and Allen–Feldman sums in our DFT code (98 atoms): 441 s on 16 vCPUs (AMD EPYC)."]}